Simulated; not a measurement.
{"material": "amorphous Si₈₉N₁₁ at 2.512 g/cm³", "nominal_atomic_percent": {"N": 11.0, "Si": 89.0}, "how_its_cells_were_made": "Learned potentials (NEPs) cooled 6 melts of about 100 atoms (starting temperature 2500 to 2900 K) at 4.7 to 320 K/ps, at the stated density. Of several coolings of each, the amorphous one of lowest energy was annealed by the learned potential PET-MAD. The amorphous ones were 6 from NEP89. VASP, in r²SCAN+rVV10 without spin, then relaxed each glass's atoms at 0 K. Springs hindered gas molecules from forming while it was hot. The density is an input. So fast a quench leaves far more dangling bonds than a real film has, and the composition may really crystallise or unmix.", "cell": "Number 1 of 6. One cell's values scatter about the glass's.", "atoms_in_the_cell": {"N": 12, "Si": 92}, "structure": {"method": "A learned potential's quench, last relaxed in r²SCAN+rVV10 by our DFT code.", "cubic_cell_side_angstrom": 12.207, "positions_angstrom": {"N": [[4.42, 2.93, 4.81], [3.35, 7.1, 11.22], [4.11, 2.17, 7.51], [0.33, 10.15, 7.82], [1.89, 8.21, 9.21], [11.45, 4.78, 6.55], [0.01, 7.2, 7.59], [11.44, 8.62, 10.0], [6.63, 2.1, 6.28], [6.99, 5.71, 5.95], [4.76, 0.21, 5.68], [9.47, 6.67, 7.03]], "Si": [[1.87, 10.22, 0.29], [2.93, 1.02, 8.09], [6.86, 1.49, 11.44], [1.67, 11.72, 4.69], [2.66, 8.19, 3.44], [9.38, 8.08, 5.96], [8.8, 3.52, 7.99], [9.32, 10.82, 4.12], [7.65, 5.33, 4.36], [3.47, 8.72, 8.72], [4.27, 10.19, 10.28], [4.73, 6.88, 8.05], [11.49, 1.41, 6.03], [3.58, 8.7, 11.95], [10.84, 4.93, 9.77], [12.1, 7.69, 11.39], [6.83, 2.4, 7.97], [0.56, 10.15, 6.06], [6.61, 1.01, 3.25], [3.6, 11.55, 1.36], [10.08, 11.63, 9.59], [1.84, 6.87, 10.39], [10.4, 3.41, 6.3], [2.26, 8.57, 5.69], [0.12, 5.29, 5.1], [9.95, 9.45, 10.47], [9.13, 3.56, 4.39], [11.06, 9.31, 4.83], [9.59, 11.69, 1.9], [6.32, 4.54, 2.62], [11.38, 4.92, 1.48], [3.94, 6.23, 4.25], [7.46, 3.67, 11.32], [0.04, 11.53, 8.89], [3.3, 0.16, 10.26], [7.0, 0.4, 9.34], [0.31, 8.59, 8.63], [7.06, 10.03, 4.16], [12.2, 1.21, 12.12], [4.46, 1.73, 11.6], [7.85, 8.78, 9.56], [0.26, 3.31, 9.38], [0.25, 8.22, 3.14], [8.04, 5.71, 7.38], [7.52, 0.41, 1.23], [6.51, 10.54, 10.46], [10.56, 6.03, 11.8], [9.39, 3.23, 10.18], [8.49, 8.15, 1.7], [11.27, 1.14, 2.07], [12.2, 9.12, 1.05], [3.97, 9.65, 6.71], [2.5, 3.9, 2.05], [0.45, 1.39, 4.03], [4.3, 5.74, 11.77], [4.36, 5.54, 1.93], [0.6, 1.43, 7.99], [9.47, 0.25, 5.81], [10.04, 3.16, 2.25], [2.01, 4.77, 9.29], [6.14, 9.06, 6.02], [4.4, 7.96, 1.79], [8.6, 11.7, 7.82], [5.33, 11.59, 4.26], [3.33, 10.59, 3.45], [1.17, 11.73, 10.93], [3.21, 5.22, 7.4], [1.37, 6.66, 6.55], [3.3, 4.18, 5.24], [8.13, 4.11, 1.25], [6.81, 6.71, 9.11], [5.63, 6.83, 5.88], [7.84, 1.75, 5.07], [10.06, 1.2, 11.1], [4.96, 1.85, 6.03], [3.28, 11.78, 6.34], [6.56, 5.78, 11.17], [8.0, 9.5, 7.34], [8.99, 7.16, 3.78], [10.95, 6.03, 7.65], [3.58, 1.8, 1.58], [1.38, 3.57, 4.12], [1.25, 5.03, 0.48], [5.08, 2.68, 3.19], [9.98, 9.71, 0.66], [6.42, 9.16, 2.08], [3.68, 3.74, 10.63], [4.75, 3.53, 8.46], [5.98, 10.94, 0.63], [1.23, 3.06, 11.46], [8.38, 6.28, 0.35], [11.17, 6.31, 3.34]]}}, "density": {"method": "It's an input.", "g_per_cm3": 2.51}, "pressure": {"method": "The static pressure at that density, in r²SCAN+rVV10 by our DFT code.", "known_error": "It was within 1.5 GPa of VASP's in 19 films. It depends on the quench, and isn't a prediction of a deposited film's stress.", "gpa": 2.8}, "thermal_conductivity": {"method": "Calculated by the harmonic theory of Allen and Feldman, in r²SCAN+rVV10 without spin, by our plane-wave PAW DFT code. That relaxed the cell's atoms again at its volume, to 0.003 eV/Å, and found its force constants by perturbation theory, at 500 eV and the k-point (¼, ¼, ¼). They were interpolated to 4×4×4 wavevectors. The long-ranged forces of the Born charges are left out in this cell, where the filled and empty levels at that k-point, which may be a defect's, lie within 0.5 eV, and the levels there are smeared by 0.05 eV. A mode's diffusivity sums its couplings to the others by the heat flux, and we gave that sum's delta function a Gaussian's standard deviation of 1.1 meV, which is four spacings of the lower half of the modes. The modes have Bose–Einstein statistics, and the structure is frozen at every temperature. Anharmonicity, the long free paths of sound waves, any electrons' heat and a film's interfaces are left out.", "known_error": "It failed its check, and can read far too low. For 17 films of silicon nitride, silicon and carbon at room temperature, it gave a median 0.7 of the measured value, and 0.4 to 1.0 for eight in ten. It told them apart no better than one constant does. Hydrogenated silicon came out at a third of the measured value, and a bulk diamond-like carbon at under a tenth. Three carbon films read 0.8 to 1.5 at room temperature, and 0.4 to 0.9 at 100 K.", "cautions": ["Some of these results are doubtful; see the notes after them."], "at_300_k_w_per_m_k": 0.832, "along_x_y_and_z_at_300_k_w_per_m_k": [0.816, 0.821, 0.859], "by_temperature_w_per_m_k": {"100 K": 0.477, "150 K": 0.642, "200 K": 0.738, "250 K": 0.796, "300 K": 0.832, "400 K": 0.872, "500 K": 0.892, "600 K": 0.904}, "notes_on_the_results": {"cautions": ["In this cell, halving or doubling the Gaussian changes the value at 100 K by 14%."]}}, "run_times": ["r²SCAN+rVV10 relaxation, perturbation theory and Allen–Feldman sums in our DFT code (104 atoms): 734 s on 16 vCPUs (AMD EPYC)."]}